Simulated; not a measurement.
{"material": "amorphous La₉₅Sc₅ oxynitride with 19% N", "family": "amorphous high-κ oxides", "design": {"base": "La", "second": "Sc", "second_percent": 5, "third": null, "third_percent": 0, "fourth": null, "fourth_percent": 0, "nitrogen": 19}, "nominal_atomic_percent": {"La": 40.09, "N": 10.98, "O": 46.82, "Sc": 2.11}, "method": "One cell of this glass, which learned potentials quenched from the melt and DFT then relaxed. One cell's values scatter about the glass's. Springs kept the hot anions from pairing. So fast a quench leaves more disorder than a real glass has, and the composition may really crystallise or unmix. VASP then calculated the cells in r²SCAN+rVV10 at one k-point, without spin. A cell counts as relaxed if no force is over 0.15 eV/Å. A learned potential proposes how the ions follow a strain or a field, and directions in which it slides are pinned. That can leave one cell's modulus a fifth too high. The moduli are Voigt's averages, an upper bound. Neighbours are counted within 1.32 times the cation's usual distance to its three nearest anions, and their means are over the cations. The mean bond length averages each kind of bond's median. The formation energy is from the elements' crystals and molecules, whose runs had their own cutoff and k-meshes, with no correction. The electrons' responses are plain r²SCAN's. The spectrum is of independent electrons on a finer mesh, with the empty bands raised by HSE06's shift. Tauc's line is fitted where α is 30,000 to 200,000 per cm, and no gap is given where it ends well below the cells' lowest transitions. The index is at 633 nm, from ε∞ in a finite field, with that spectrum's dispersion.", "check_against_measurements": {"summary": "Against measurements on dense films and bulk glasses of oxides and oxynitrides, this method's mean error, and its root-mean-square error in a change, were: density 1% low and 5% (45 cases); Young's modulus 18% low and 21% (29 cases); index 1% high and 3% (34 cases); dielectric constant κ 3% low and 37% (76 cases); Tauc gap 13% low and 23% (31 cases, and 1 with no value). Over amorphous materials of all sorts, they were 1% high and 2% for 50 bond lengths, and 1% high and 13% for 53 coordination numbers. No formation energy or thermal conductivity was compared.", "properties": {"density": {"bar": "met", "least_change_taken_as_resolved": "12%"}, "Young's modulus": {"bar": "missed, with an error in a change of 21% (23% among films), against a bar of 11% and 64% for predicting no change", "least_change_taken_as_resolved": "26%"}, "refractive index": {"bar": "missed, with an error in a change of 4.1% among films, against a bar of 3.5% and 19% for predicting no change", "least_change_taken_as_resolved": "7%"}, "dielectric constant κ": {"bar": "missed, with an error in a change of 37% (45% among films), against a bar of 15% and 90% for predicting no change", "least_change_taken_as_resolved": "57%"}, "Tauc gap": {"bar": "missed, with an error in a change of 23%, against a bar of 9% and 39% for predicting no change", "least_change_taken_as_resolved": "26%"}, "mean bond length": {"bar": "missed, with an error in a change of 2.7% among films, against a bar of 2% and 22% for predicting no change", "least_change_taken_as_resolved": "4%"}, "mean coordination number": {"bar": "missed, with an error in a change of 13% (15% among films), against a bar of 10% and 69% for predicting no change", "least_change_taken_as_resolved": "17%"}}}, "known_limit": "In the comparison with measurements, five of nine films with much La or Zr had a calculated κ of 1.6 to 1.8 times the measured one, though two of LaLuO₃ had a third too little. So a rise in κ that comes from adding either may not be real.", "atoms_in_the_cell": {"La": 41, "N": 11, "O": 48, "Sc": 2}, "density_g_per_cm3": 6.043, "youngs_modulus_gpa": 67.703, "mean_coordination": 5.744, "mean_bond_length_angstrom": 2.443, "formation_energy_ev_per_atom": -3.147, "static_dielectric_constant": 28.783, "refractive_index": 2.251, "tauc_gap_ev": 3.136, "bulk_modulus_gpa": 67.206, "shear_modulus_gpa": 25.412, "electronic_dielectric_constant": 4.775, "hse06_gap_between_levels_at_gamma_ev": 2.66, "failures": [], "structure_from_the_learned_potential": {"cubic_cell_side_angstrom": 12.332, "positions_angstrom": {"La": [[6.411, 7.526, 10.663], [1.938, 2.783, 5.867], [9.39, 9.933, 10.744], [6.225, 9.35, 7.715], [6.613, 0.142, 9.844], [11.113, 3.142, 8.651], [6.734, 4.39, 0.488], [2.108, 6.26, 4.633], [6.446, 10.756, 1.221], [10.719, 8.409, 7.659], [2.742, 5.973, 11.117], [0.832, 5.908, 8.415], [10.182, 6.382, 10.827], [11.37, 0.738, 3.574], [2.236, 9.605, 1.853], [6.592, 3.705, 9.314], [12.14, 12.047, 8.269], [8.586, 10.051, 4.76], [3.23, 0.532, 3.455], [8.455, 7.397, 1.514], [7.17, 4.736, 4.22], [4.483, 1.609, 0.244], [0.057, 3.623, 11.865], [0.445, 9.136, 10.955], [0.872, 0.302, 0.306], [7.526, 1.124, 3.17], [10.285, 3.891, 2.595], [4.502, 5.811, 7.397], [4.56, 9.497, 4.617], [5.848, 0.383, 6.389], [0.471, 9.898, 4.695], [8.274, 6.119, 7.465], [9.707, 0.894, 12.244], [8.715, 2.512, 6.452], [10.707, 6.314, 4.965], [2.879, 2.317, 9.317], [0.187, 6.616, 1.35], [4.68, 7.344, 1.557], [10.726, 10.193, 1.711], [3.612, 10.994, 10.394], [2.417, 8.916, 7.478]], "N": [[1.43, 1.319, 7.804], [3.571, 1.063, 5.67], [6.519, 11.175, 4.586], [0.014, 5.151, 3.352], [10.295, 8.309, 0.009], [4.149, 10.384, 6.899], [9.107, 8.036, 6.037], [6.288, 6.966, 8.443], [11.119, 11.384, 11.978], [6.391, 2.542, 11.298], [0.241, 6.725, 10.686]], "O": [[4.283, 4.18, 9.128], [6.914, 1.843, 8.095], [10.935, 6.043, 7.806], [5.693, 9.725, 9.902], [9.278, 5.979, 3.163], [11.611, 2.154, 1.339], [0.082, 8.591, 2.654], [5.365, 0.739, 2.176], [7.88, 3.339, 2.234], [10.846, 5.018, 0.486], [8.552, 9.467, 2.523], [0.545, 11.485, 2.327], [1.056, 10.953, 6.676], [4.622, 9.74, 2.088], [9.422, 0.04, 2.08], [1.977, 10.614, 12.133], [2.155, 4.991, 6.695], [3.777, 7.584, 5.968], [11.135, 10.037, 9.224], [10.598, 1.362, 7.412], [5.193, 11.902, 11.861], [6.598, 8.553, 0.514], [8.939, 3.985, 8.58], [2.618, 0.975, 11.174], [8.079, 11.699, 11.527], [9.211, 4.665, 5.557], [9.678, 2.076, 4.206], [1.044, 1.926, 3.949], [0.424, 7.871, 6.103], [2.848, 4.168, 3.899], [1.69, 4.707, 0.762], [4.224, 0.336, 8.745], [10.786, 10.916, 4.463], [1.686, 10.236, 9.312], [4.966, 6.015, 11.915], [2.476, 1.871, 1.598], [2.841, 7.085, 8.984], [2.348, 7.693, 0.31], [1.007, 3.918, 9.689], [7.303, 11.317, 7.921], [9.036, 7.915, 9.403], [6.474, 4.932, 6.377], [2.645, 10.631, 4.053], [3.112, 7.727, 3.211], [11.073, 2.086, 10.615], [7.965, 5.958, 11.778], [6.906, 2.215, 5.027], [6.378, 6.009, 2.377]], "Sc": [[1.569, 3.515, 2.592], [2.853, 12.127, 7.098]]}}, "structure_relaxed_by_dft": {"cubic_cell_side_angstrom": 12.26, "positions_angstrom": {"La": [[6.355, 7.47, 10.677], [1.167, 2.874, 5.827], [9.348, 9.684, 10.658], [5.849, 9.335, 7.702], [6.85, 0.166, 9.817], [10.959, 3.181, 8.892], [6.597, 4.243, 0.587], [2.34, 6.231, 4.728], [6.359, 10.641, 1.118], [10.907, 8.775, 7.547], [2.846, 5.766, 11.079], [0.723, 5.828, 8.14], [9.988, 6.185, 10.797], [11.455, 0.651, 3.352], [2.219, 9.517, 1.719], [6.691, 3.623, 9.28], [11.979, 12.098, 8.627], [8.553, 9.969, 4.811], [3.22, 0.712, 3.335], [8.412, 7.265, 1.689], [6.49, 4.391, 4.392], [4.507, 1.606, 12.22], [0.442, 3.187, 12.008], [0.437, 8.92, 10.977], [0.89, 0.107, 0.048], [7.408, 0.947, 3.191], [10.033, 3.742, 2.475], [4.417, 5.79, 7.583], [4.441, 9.707, 4.635], [5.713, 0.583, 6.532], [0.438, 9.638, 4.612], [8.103, 6.298, 7.444], [9.684, 0.766, 12.137], [8.929, 2.645, 6.291], [10.756, 6.021, 5.036], [2.893, 2.396, 8.905], [0.02, 6.426, 1.56], [4.703, 7.15, 1.865], [10.605, 10.012, 1.69], [3.572, 11.171, 10.001], [2.232, 8.921, 7.619]], "N": [[1.336, 1.234, 7.563], [3.533, 1.217, 5.525], [6.439, 11.17, 4.653], [0.607, 5.039, 3.563], [10.284, 8.031, 0.106], [3.798, 10.675, 7.254], [9.326, 7.918, 5.998], [6.138, 7.029, 8.417], [11.165, 11.074, 11.822], [6.753, 2.455, 11.298], [11.684, 7.435, 9.335]], "O": [[4.274, 4.307, 9.54], [7.343, 1.909, 8.043], [11.543, 4.371, 6.815], [5.397, 9.561, 9.884], [10.126, 6.049, 2.789], [11.344, 1.899, 1.313], [0.065, 8.562, 2.561], [5.37, 0.904, 2.036], [7.762, 3.301, 2.374], [11.034, 4.68, 0.253], [8.432, 9.392, 2.598], [0.698, 11.375, 2.19], [0.554, 10.571, 6.739], [4.51, 9.816, 2.229], [9.319, 0.02, 2.028], [2.215, 10.584, 11.971], [2.355, 4.703, 6.709], [3.93, 7.8, 6.208], [10.255, 10.533, 8.751], [10.51, 1.489, 7.623], [5.175, 11.831, 11.674], [6.441, 8.389, 0.647], [8.988, 4.522, 8.879], [2.471, 1.118, 10.797], [8.057, 11.331, 11.624], [8.779, 4.738, 5.159], [9.913, 2.088, 4.206], [1.223, 2.04, 3.7], [0.518, 7.54, 6.112], [3.658, 4.755, 3.341], [1.743, 4.817, 0.759], [4.732, 0.94, 9.022], [10.722, 10.725, 4.231], [1.382, 10.257, 9.373], [4.88, 5.949, 12.139], [2.525, 2.117, 1.29], [2.649, 6.959, 9.039], [1.852, 7.633, 0.147], [1.005, 4.158, 9.865], [7.01, 11.241, 7.874], [8.583, 7.689, 9.626], [6.33, 4.741, 6.658], [2.441, 10.917, 4.484], [2.996, 7.948, 3.393], [11.427, 1.634, 10.592], [7.901, 5.807, 11.963], [6.961, 2.141, 5.063], [6.497, 6.055, 2.651]], "Sc": [[2.062, 3.807, 2.546], [2.394, 12.0, 6.425]]}}, "run_times": ["melt and quench on the learned potential PET-MAD-S 1.6 (with VASP's single points, to correct its pressure), 6 runs (97 to 102 atoms): 5,317 to 12,407 s each on 4 vCPUs (AMD EPYC, Intel Xeon).", "r²SCAN+rVV10 relaxation in VASP, 6 runs (97 to 102 atoms): 605 to 7,498 s each on 16 vCPUs (AMD EPYC, Intel Xeon).", "r²SCAN response to a field in VASP, 4 runs (97 to 102 atoms): 3,163 to 8,074 s each on 16 vCPUs (AMD EPYC, Intel Xeon).", "r²SCAN+rVV10 force constants in VASP, 4 runs (97 to 102 atoms): 1,412 to 2,593 s each on 16 vCPUs (AMD EPYC, Intel Xeon).", "r²SCAN+rVV10 elastic constants in VASP, 6 runs (97 to 102 atoms): 2,274 to 4,619 s each on 16 vCPUs (AMD EPYC, Intel Xeon).", "HSE06 levels in VASP, 4 runs (97 to 102 atoms): 450 to 675 s each on 16 vCPUs (AMD EPYC, Intel Xeon).", "r²SCAN optical spectrum in VASP (using only 16 of the vCPUs, for memory), 3 runs (102 atoms): 1,414 to 2,704 s each on 60 vCPUs (AMD EPYC, Intel Xeon).", "r²SCAN optical spectrum in VASP (97 atoms): 2,195 s on 16 vCPUs (AMD EPYC).", "r²SCAN optical spectrum in VASP, with no result as it ran out of memory, 3 runs: 1,262 to 2,539 s each on 16 vCPUs (AMD EPYC, Intel Xeon)."]}